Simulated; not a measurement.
{"property": "binding of a point defect to a dislocation", "host": "SiC", "host_structure": "zinc-blende", "dislocation": "Lomer edge dislocation", "burgers_vector": "1/2⟨110⟩, 3.08 Å long", "line": "⟨110⟩", "glide_plane": "{001}", "core": "C core", "form": "5/7 ring (rings as seen along the line)", "defect": "C in place of Si", "series": ["Substitutes for Si, and its vacancy, at the Lomer edge dislocation (C core) in 3C-SiC, by defect", "C in place of Si at the dislocations of 3C-SiC, by dislocation"], "definition": "The defect's energy in the perfect crystal less that at its best place found at the core, each over the same cell without it, so that a positive value means attraction. The defect is defined by the atoms added and removed, and may take any shape. The main value has the Fermi level at the middle of each method's own gap, and on each side the charge that HSE06 makes stable there, among those found. The cores' own bands keep their filling.", "cell": "A periodic cell of 560 atoms, 12.3 Å long along the line, has two straight dislocations of opposite sign. Each lies 15 Å from the nearest other, and the cell was strained to cancel its mean stress, except along the line. The two cores are chemically unlike. One dislocation takes the defect.", "method": "Plane-wave PAW DFT in our DFT code, at 0 K, with no vibrations or spin–orbit coupling. Every run has a cutoff of 330 eV (the middle of its fade, and below the program's default for many elements) and Gaussian smearing of 0.01 eV. r²SCAN relaxed the structures, at its own lattice. The values in HSE06 and a dielectric-dependent r²SCAN hybrid (15.3% exact exchange, which is 1/ε∞ in r²SCAN) are single points on those. Each supercell's energy follows our DFT code's search for lower electronic states, magnetic ones included. The reference is a perfect supercell of 576 atoms with the same length along the line. Forces are under 0.02 eV/Å, at the k-point (¼, ¼, ¼). Charged cells have Kumagai and Oba's correction, with r²SCAN's static permittivity (a mean of 9.8), and the two cells are aligned by the potential at the atoms farthest from the cores. A charge counts only where our own test finds its carriers bound to the defect, and not spread through the cell or along a core. A carrier that only a hybrid's own relaxation would trap is missed.", "search": "At the core the learned potential PET-MAD made 55 relaxations, from unlike sites and from random leaps. At each charge of the main search another learned potential relaxed 35 starts. DFT relaxed 16 structures: the lowest of those and some sites picked for their strain or bonding, and at other charges its own lowest and some with a bond opened. The perfect crystal was searched likewise, with 6 in DFT.", "known_errors": "This kind of calculation missed its small check against measurements. In Si, r²SCAN binds neutral O 44% and neutral B 90% more strongly than measured, and neutral Au 53% more weakly, though measurements average over sites. A weaker check of sites, mostly against images of nitride alloys, passed with 9 of 10: in eight cases in GaN, AlN and diamond (four from one experiment) r²SCAN puts the solute on the observed side of the core, as its size alone would, and in GaN it picks the dislocation that gathers more Al, but not the one that gathers more Mg. Binding energies in other hosts, and the charge levels, are unchecked. In 15 repeats, a cell with 1.8 times the atoms changed r²SCAN's binding by 0.025 eV (3%) on average, and by up to 0.08 eV (20%) for a charged dopant in GaAs. In 5, a longer line changed it by 0.016 eV (1%) on average. In 29 random cases, two searches from different seeds, one twice as wide and neither with exchanges of atoms, gave main values within 0.05 eV in 25. For a vacancy and an interstitial in SiC they differed by 0.6 and 0.7 eV (19 and 66%). In 6 cases the energy at some charge differed by over 0.1 eV, so the other charges and the levels are less sure. On 67 bindings in 14 semiconductors, r²SCAN in VASP differed by 0.024 eV (2%) on average, and at most by 0.18 eV (43%), for Cu in InP. That leaves out five in which VASP ended in another spin state, and those in which it gave no value. In 58 tests of r²SCAN, PBEsol and RPBE on small cells, these settings gave forces within 0.5% of those at 600 eV with the default cores.", "doubts": ["Some of these results are doubtful; see the notes after them."], "charge": {"at_the_core": 0, "in_the_perfect_crystal": 0}, "binding_energy_eV": {"r²SCAN": 1.9, "HSE06": 1.89, "dielectric-dependent r²SCAN hybrid": 1.95}, "agreement": "All find attraction. They span 0.06 eV, or 3% of their mean size.", "by_charge": {"+2": {"r²SCAN at the core": "3 C at 1.45–1.54 Å, 0.0 μB", "r²SCAN in the perfect crystal": "leaves holes in a band"}, "+1": {"r²SCAN at the core": "3 C at 1.45–1.55 Å, 1.0 μB", "r²SCAN in the perfect crystal": "not calculated"}, "0": {"r²SCAN at the core": "4 C at 1.53–1.71 Å, 0.0 μB", "r²SCAN in the perfect crystal": "4 C at 1.68 Å, 0.0 μB", "binding_eV": {"r²SCAN": 1.9, "HSE06": 1.89}}, "−2": {"r²SCAN at the core": "leaves electrons in a band", "r²SCAN in the perfect crystal": "leaves electrons in a band"}}, "charge_levels": {"about": "Transitions between the charges that count, in eV above the perfect crystal's valence edge, so with no shallow, hydrogen-like ones. HSE06 has only the charges that r²SCAN makes stable in or near its gap, at the core or in the crystal. The core's are given only within the window in which the clean core stays neutral, as judged by the clean array's bands and by opening a bond to trap two carriers.", "r²SCAN": {"crystal's_gap": 1.72, "in_the_perfect_crystal": "none found", "window": [0.34, 1.66], "at_the_core": "none found", "binding_eV_with_the_Fermi_level_at_the_window's_ends": [1.9, 1.9]}, "HSE06": {"crystal's_gap": 2.23, "in_the_perfect_crystal": "none found", "window": [0.34, 2.18], "at_the_core": {"+2/0": 0.46}, "binding_eV_with_the_Fermi_level_at_the_window's_ends": [2.14, 1.89]}}, "by_place": {"about": "r²SCAN's binding at each unlike place that it relaxed, with the charge 0 there and in the perfect crystal. ", "columns": ["x from the core's middle (Å)", "y", "the clean site's volume (% over the crystal's)", "nearest atoms", "binding (eV)"], "rows": [[1.2, 1.5, -6.4, "4 C at 1.53–1.71 Å", 1.9], [0.0, 3.7, -10.2, "4 C at 1.60–1.61 Å", 1.65], [7.5, 5.5, 0.0, "4 C at 1.63–1.72 Å", 0.04, "between the dislocations"], [-0.4, -3.4, 19.8, "3 C at 1.57–1.69 Å", -1.53]]}, "structures_in_r²SCAN": {"about": "Of the main states. Atoms are given in Å from the guest, with z along the line, and at the core y normal to {001}. The crystal's nearest neighbours are 1.89 Å apart. A Löwdin charge depends on its basis, and suits only a comparison of the two places.", "clean_core": {"period_ang": 3.08, "in_6.16_ang_of_line": {"rings_of_3_4_5_or_7_atoms": {"5": 4, "7": 4}, "atoms_without_their_four_usual_neighbours": {"C bonded to 1 C and 3 Si": 4}}, "shortest_and_longest_bonds_ang": {"Si–C": [1.79, 2.07], "C–C": [1.64, 1.64]}, "least_and_greatest_bond_angle_deg": [92, 129]}, "at_the_core": {"ang_from_the_core's_middle": 1.9, "side": "the extra half-plane's (compressed)", "clean_site's_Voronoi_volume_percent_over_the_crystal's": -6.4, "clean_site's_neighbours": {"C": 4}, "electron's_potential_energy_at_the_clean_site_over_the_far_atoms'_eV": 0.35, "nearest_atoms": "4 C at 1.53–1.71 Å", "ang_off_its_site": 0.09, "host_atoms_that_moved_over_0.3_bonds": 0, "Lowdin_charge_e": 0.08, "moment_added_to_the_cell_muB": 0.0, "atoms": ["C 0.00 0.00 0.00", "C -1.09 1.07 0.00", "C 1.41 0.78 0.00", "C -0.35 -0.95 1.38", "C -0.35 -0.95 -1.38", "Si -2.47 -0.06 0.00", "C -1.98 -1.06 -1.52", "C -1.98 -1.06 1.52", "Si 2.80 -0.40 0.00", "Si -1.20 2.11 1.53", "Si -1.20 2.11 -1.53", "Si 1.67 1.92 -1.52", "Si 1.67 1.92 1.52", "Si 0.78 -2.45 1.50", "Si 0.78 -2.45 -1.50", "Si 0.08 -0.04 3.04", "Si 0.08 -0.04 -3.04", "C 2.56 -1.48 -1.54", "C 2.56 -1.48 1.54"]}, "in_the_perfect_crystal": {"nearest_atoms": "4 C at 1.68 Å", "ang_off_its_site": 0.0, "host_atoms_that_moved_over_0.3_bonds": 0, "Lowdin_charge_e": 0.11, "moment_added_to_the_cell_muB": 0.0, "relaxation_volume_from_the_cell's_pressure_ang3": -9.7, "atoms": ["C 0.00 0.00 0.00", "C 0.00 1.68 0.00", "C -1.58 -0.56 0.00", "C 0.79 -0.56 1.37", "C 0.79 -0.56 -1.37", "Si -0.88 2.46 1.52", "Si -0.88 2.46 -1.52", "Si -2.61 0.01 1.52", "Si -2.61 0.01 -1.52", "Si 1.76 2.46 0.00", "Si -1.73 -2.48 0.00", "Si 2.63 0.01 1.50", "Si 2.63 0.01 -1.50", "Si 0.87 -2.48 1.50", "Si 0.87 -2.48 -1.50", "Si -0.01 0.01 3.03", "Si -0.01 0.01 -3.03"]}}, "notes_on_the_results": {"doubts": ["So whatever happens over about 5 Å from a core may owe more to the cell than to a lone dislocation."]}, "run_times": ["r²SCAN relaxation of the host alone in the dipole's cell, with a search for lower electronic states, in our DFT code (560 atoms): 261 s on 16 vCPUs (AMD EPYC).", "a search of a defect's sites and shapes, with the learned potential PET-MAD, 2 runs (560 to 576 atoms): 166 to 311 s each on 16 vCPUs (AMD EPYC).", "r²SCAN relaxation of the defect in the dipole's cell, with a search for lower electronic states, in our DFT code, 16 runs (560 atoms): 17 to 39 s each on one H100.", "relaxations with a learned potential, and not DFT, 7 runs (560 to 576 atoms): 4 to 10 s each on one shared H100.", "HSE06 single point of the defect in the dipole's cell, with a search for lower electronic states, in our DFT code, 2 runs (560 atoms): 31 to 34 s each on one H100.", "HSE06 single point of the host alone in the dipole's cell, with a search for lower electronic states, in our DFT code (560 atoms): 32 s on one H100.", "r²SCAN relaxation of carriers that the clean core traps, in the dipole's cell, with a search for lower electronic states, in our DFT code, 2 runs (560 atoms): 290 to 336 s each on 16 vCPUs (AMD EPYC).", "dielectric-dependent r²SCAN hybrid single point of the defect in the dipole's cell, with a search for lower electronic states, in our DFT code (560 atoms): 39 s on one H100.", "dielectric-dependent r²SCAN hybrid single point of the host alone in the dipole's cell, with a search for lower electronic states, in our DFT code (560 atoms): 39 s on one H200.", "r²SCAN relaxation of the host alone in the perfect supercell, with a search for lower electronic states, in our DFT code (576 atoms): 245 s on 16 vCPUs (AMD EPYC).", "r²SCAN relaxation of the defect in the perfect supercell, with a search for lower electronic states, in our DFT code, 6 runs (576 atoms): 17 to 28 s each on one H100.", "HSE06 single point of the defect in the perfect supercell, with a search for lower electronic states, in our DFT code (576 atoms): 29 s on one H100.", "HSE06 single point of the host alone in the perfect supercell, with a search for lower electronic states, in our DFT code (576 atoms): 29 s on one H200.", "dielectric-dependent r²SCAN hybrid single point of the defect in the perfect supercell, with a search for lower electronic states, in our DFT code (576 atoms): 39 s on one H100.", "dielectric-dependent r²SCAN hybrid single point of the host alone in the perfect supercell, with a search for lower electronic states, in our DFT code (576 atoms): 36 s on one H200."]}